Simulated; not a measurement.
{"formula": "Pa2Fe2Ge2C", "space_group": "C2/m", "property": "relaxed structure and formation energy", "method": {"name": "r²SCAN", "program": "dft", "known_error": "On compounds of Pa to Cm in our tests, with or without rVV10, it missed over 50 measured formation enthalpies by 0.07 to 0.08 eV per atom and 147 volumes by 2.2% on average. Its competing phases and elements may have used any of our builds. Put on one zero, their energies agreed within 0.13 meV per atom in nine of ten, but about one magnetic run in fifty ended in another state."}, "notes": ["A learned potential took the relaxation's first steps, and DFT finished it. No distortion of lower symmetry was looked for, except any that an order of spins or orbitals brings, so the crystal may be unstable against one.", "The values with spin–orbit coupling rest on a further run, with no atom moved and the spins started along c. All the others leave it out. With Pa to Cm we haven't tested the coupling's effect on the formation energy against measurement, and it can differ much between functionals and between programs.", "The hull is built from a list of measured and predicted phases of these elements, in the same method. Most of those were relaxed by a learned potential and then loosely by DFT, which in a few left the potential's cell as it was.", "In our tests the cohesive energies of 22 transition metals missed by 0.4 eV per atom on average, and a compound carries its elements' errors in proportion.", "In our tests the cohesive energies of Th to Cm missed by up to 1 eV per atom.", "The states at the Fermi level are averaged over about 0.1 eV.", "Our list of phases has no other structure of this formula, so none was compared.", "Few compounds of Pa have been made, so a missing competing phase is likelier than usual.", "r²SCAN puts the magnetic metals Cr, Fe and Co too low in energy beside many of their compounds, so one that has been made can seem unstable, most of all where that element is among its competing phases. In our tests, the formation energies of CoSb, Co₂P, Zr₂Co, HfCo₂, FeGe, FeSi and Cr₃Si lay about 0.1 to 0.2 eV per atom above measured ones, but those of Pt's alloys with Cr or Fe (CrPt₃, FePt, FePt₃ and Fe₃Pt) lay about as far below.", "Protactinium has no stable isotope, so this crystal is radioactive.", "DFT can miss strong correlation in the 5f bands of protactinium, so the real states at the Fermi level may be quite different.", "r²SCAN can give a metal moments that are too large, or that the real one lacks, and can choose the wrong order."], "structure": {"cell": {"a": 10.883, "b": 3.935, "c": 6.943, "beta": 129.65}, "sites": [["Pa", "4i", 0.4539, 0, 0.188], ["Fe", "4i", 0.1909, 0, 0.3098], ["Ge", "4i", 0.167, 0, 0.6366], ["C", "2a", 0, 0, 0]], "relaxed_in": "r²SCAN", "before_relaxation": {"source": "a calculated one from the Alexandria database", "space_group": "C2/m", "cell": {"a": 10.809, "b": 3.944, "c": 6.954, "beta": 129.77}, "sites": [["Pa", "4i", 0.4535, 0, 0.188], ["Fe", "4i", 0.1899, 0, 0.31], ["Ge", "4i", 0.1678, 0, 0.6378], ["C", "2a", 0, 0, 0]]}}, "values": {"formation_energy_eV_per_atom": -0.389, "energy_above_hull_meV_per_atom": 0, "cohesive_energy_eV_per_atom": 5.74, "band_gap_eV": 0.0, "states_at_fermi_level_per_eV_per_atom": 0.43, "unenhanced_sommerfeld_coefficient_mJ_per_K2_per_mol_of_atoms": 1.0, "density_g_per_cm3": 10.61, "volume_Å3_per_atom": 16.35, "magnetic_order": "antiferromagnetic", "kind_of_order_is_decided_in_this_method": true, "net_moment_μB_per_formula_unit": 0.0, "formation_energy_with_spin_orbit_eV_per_atom": -0.41, "band_gap_with_spin_orbit_eV": 0.0, "states_at_fermi_level_with_spin_orbit_per_eV_per_atom": 0.44, "dimensions_of_bonding": 3, "is_polar": false, "nearest_neighbours_Å": {"Fe–C": 1.8, "Fe–Ge": 2.38, "Pa–C": 2.58}, "neighbours": {"Pa": "2 C at 2.58 Å (99° apart), 6 Fe at 2.91 to 3.46 Å, 6 Ge (3 at 3.02, 2 at 3.12 and 1 at 3.48 Å) and 2 Pa at 3.34 and 3.77 Å", "Fe": "1 C at 1.80 Å, 3 Ge (2 at 2.38 and 1 at 2.44 Å), 2 Fe at 2.86 Å and 6 Pa at 2.91 to 3.46 Å", "Ge": "3 Fe (2 at 2.38 and 1 at 2.44 Å), 1 Ge at 2.83 Å and 5 Pa (3 at 3.02 and 2 at 3.12 Å) [1 more Pa at 3.48 Å]", "C": "2 Fe at 1.80 Å (180° apart) and 4 Pa at 2.58 Å [CFe₂Pa₄ octahedron, angles 81 to 99°]"}, "lowest_mixture_of_other_formulas": [{"formula": "PaGe2", "space_group": "Cmmm", "share_of_atoms": 0.343, "formation_energy_eV_per_atom": -0.488, "structure_is_by_analogy": true}, {"formula": "PaC", "space_group": "Fm-3m", "share_of_atoms": 0.286, "formation_energy_eV_per_atom": -0.572, "structure_is_from": "the Materials Project"}, {"formula": "Fe9Ge", "space_group": "C2/m", "share_of_atoms": 0.286, "formation_energy_eV_per_atom": -0.05, "structure_is_by_analogy": true}, {"formula": "PaFeGe", "space_group": "P2_1/m", "share_of_atoms": 0.086, "formation_energy_eV_per_atom": -0.392, "structure_is_by_analogy": true}], "energy_above_that_mixture_meV_per_atom": -11}, "notes_on_the_results": {"notes": ["The formation energy is relative to tetragonal Pa, ferromagnetic bcc Fe, diamond Ge and graphite.", "The relaxed crystal is itself among the listed phases, one from Alexandria."]}, "run_times": {"relaxation_and_ground_state": ["The learned potential PET-OMat, first guess at the structure, which DFT may not use (7 atoms): 13 s on 4 vCPUs (AMD EPYC).", "r²SCAN single point, 7 runs (7 atoms): from 17 s (400 k-points, light settings) to 45 s (360 k-points, spin-polarised, light settings) on 4 vCPUs (Intel Xeon), summing to 3.3 min.", "r²SCAN single point, 26 runs: from 7 s (7 atoms, 800 k-points) to 73 s (7 atoms, 900 k-points, spin-polarised) on 16 vCPUs, summing to 10 min.", "r²SCAN relaxation, 6 runs: from 8 s (7 atoms, 360 k-points, spin-polarised, 3 steps) to 53 s (14 atoms, 180 k-points, spin-polarised, 7 steps) on 16 vCPUs, summing to 3.3 min.", "r²SCAN single point (7 atoms, 360 k-points, spin-polarised, light settings): 15 s on 16 vCPUs (AMD EPYC).", "r²SCAN single point with band energies (14 atoms, 450 k-points, bands at 264 k-points, spin-polarised): 29 s on 16 vCPUs (AMD EPYC).", "r²SCAN single point with density of states (14 atoms, 108 k-points, 864-point k-mesh for the density of states, spin-polarised): 15 s on 16 vCPUs (AMD EPYC).", "r²SCAN+SOC single point with density of states (14 atoms, 108 k-points, 864-point k-mesh for the density of states): 2.8 min on 16 vCPUs (Intel Xeon).", "Together these used 4.9 vCPU-hours."]}}